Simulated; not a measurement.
{"formula": "RhTe", "space_group": "P2_1/c", "property": "band gap", "method": {"name": "HSE06, without phonons or spin–orbit coupling, but for the values that name the coupling", "program": "dft", "known_error": "In our tests HSE06 closed several narrow gaps, of up to 0.3 eV, and an optical one of 0.75 eV. A zero can also be false where the real crystal has a lower symmetry."}, "notes": ["The calculation keeps the crystal's symmetry, so it could miss a gap that needs orbitals or charges to order, or atoms to pair."], "values": {"band_gap_eV": 0.0, "band_gap_with_spin_orbit_eV": 0.0}, "structure": {"cell": {"a": 4.441, "b": 6.552, "c": 5.81, "beta": 104.79}, "sites": [["Rh", "4e", 0.1531, 0.2061, 0.0512], ["Te", "4e", 0.2699, 0.5695, 0.2441]], "relaxed_in": "r²SCAN", "starting_structure": "a guess, made by putting other elements into another crystal's structure, and relaxing or resizing it with learned potentials"}, "ground_state": {"method": "r²SCAN", "program": "dft", "energy_above_hull_meV_per_atom": 0, "band_gap_eV": 0.0, "band_gap_with_spin_orbit_eV": 0.0, "magnetic_order": "none"}, "notes_on_the_results": {"notes": ["When HSE06 is made self-consistent with spin–orbit coupling, there is still no gap."]}, "run_times": {"this_property": ["HSE06 single point with band energies (8 atoms, 108 k-points, bands at 10 k-points): 41 s on 16 vCPUs (AMD EPYC).", "HSE06 single point (8 atoms, 108 k-points): 27 s on 16 vCPUs (AMD EPYC).", "r²SCAN+SOC single point with band energies (8 atoms, 168 k-points, with a search for the band edges over many further k-points): 15 s on 16 vCPUs (AMD EPYC).", "HSE06+SOC single point with band energies (8 atoms, 108 k-points, bands at 4 k-points): 4.1 min on 32 vCPUs (AMD EPYC).", "Together these used 2.6 vCPU-hours."]}}